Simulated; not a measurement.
{"formula": "Sc3Al", "space_group": "P6_3/mmc", "property": "plasma frequency and Fermi velocity", "method": {"name": "r²SCAN", "program": "The DFT code and BoltzTraP2 26.3.1", "known_error": "In our tests on 28 metals, its plasma frequencies missed the measured ones by 13% in the median and were mostly too high, most of all in the magnets Fe and FeSn, at 1.7 and 2.6 times the measured."}, "notes": ["BoltzTraP2 interpolated the bands from 672 irreducible k-points. The sums over the Fermi surface are at 300 K, without spin–orbit coupling. The plasma frequency is Drude's, unscreened. All electrons are taken to have one mean free path λ, which isn't calculated. Correlations that make electrons heavier are left out.", "These are the figures of the magnetic order that is given, and can change much with that order.", "The remaining notes are on the crystal's structure and ground state.", "r²SCAN can give a metal moments that are too large, or that the real one lacks, and can choose the wrong order."], "caution": "The crystal's structure or ground state is in some doubt; see the notes after the results.", "values": {"plasma_frequency_eV": 2.7, "rms_fermi_velocity_1e5_m_per_s": 2.67, "resistivity_times_mean_free_path_1e-16_ohm_m2": 19.5, "lowest_plasma_frequency_eV": 2.63, "highest_plasma_frequency_eV": 2.82, "resistivity_times_mean_free_path_along_best_axis_1e-16_ohm_m2": 17.6, "resistivity_times_mean_free_path_along_worst_axis_1e-16_ohm_m2": 20.6, "spin_polarisation_of_current_percent": 23}, "structure": {"cell": {"a": 6.301, "c": 5.075}, "sites": [["Sc", "6h", 0.8287, 0.6574, 0.25], ["Al", "2c", "1/3", "2/3", 0.25]], "relaxed_in": "r²SCAN", "starting_structure": "a calculated one from the Materials Project"}, "ground_state": {"method": "r²SCAN", "program": "dft", "energy_above_hull_meV_per_atom": 0, "magnetic_order": "ferromagnetic"}, "notes_on_the_results": {"notes": ["The plasma frequency is 2.63 eV in the ab plane and 2.82 along c, with a root mean square of 2.70.", "The resistivity times λ is 20.6 × 10⁻¹⁶ Ω m² in the ab plane and 17.6 along c, with a harmonic mean of 19.5.", "The mean plasma frequency is 2.11 eV for the majority spin and 1.67 eV for the minority spin, which add in squares. In these sums the two spins have 0.65 and 0.20 states per eV and atom, with root-mean-square velocities of 2.40 and 3.38 × 10⁵ m/s. With one relaxation time, the current's spin polarisation is 23%, in favour of the majority spin.", "The remaining notes are on the crystal's structure and ground state.", "Learned potentials relaxed some other structures of this formula and put them higher, and DFT didn't calculate them, so one may still be lower."]}, "run_times": {"this_property": ["r²SCAN single point with band energies, 7 runs (8 atoms, 640 k-points, spin-polarised): from 9 s (bands at 50 k-points) to 20 s (bands at 672 k-points) on 16 vCPUs (AMD EPYC), summing to 1.7 min.", "BoltzTraP2, band interpolation and Boltzmann transport, 4 runs (8 atoms): from 5 s (13 bands, 50 irreducible k-points) to 10 s (14 bands, 672 irreducible k-points) on 4 vCPUs (AMD EPYC), summing to 25 s.", "Together these used 29 vCPU-minutes."]}}